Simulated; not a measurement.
{"formula": "V4MnRu3", "space_group": "P4/mmm", "property": "magnetic ordering temperature, exchange couplings and magnons", "method": {"name": "r²SCAN linear response, with a classical Monte Carlo", "program": "The DFT code and UppASD 6.0.2"}, "notes": ["The spins are turned slightly, with all the electrons free to relax, and the energy is mapped on E = −Σ J e·e over pairs of unit vectors, so a positive J favours parallel spins.", "The Curie–Weiss temperature is much rougher than an ordering temperature, and can have the wrong sign where couplings compete.", "A coupling's neighbours are the number of such pairs that an atom of its first site has, on average.", "An element's sites are numbered as they come in the structure.", "The remaining notes are on the crystal's structure and ground state.", "r²SCAN can give a metal moments that are too large, or that the real one lacks, and can choose the wrong order."], "structure": {"cell": {"a": 2.988, "c": 11.95}, "sites": [["V", "2g", 0, 0, 0.1208], ["V", "2g", 0, 0, 0.3742], ["Mn", "1c", 0.5, 0.5, 0], ["Ru", "1d", 0.5, 0.5, 0.5], ["Ru", "2h", 0.5, 0.5, 0.2496]], "relaxed_in": "r²SCAN", "starting_structure": "a calculated one from the Alexandria database"}, "values": {"curie_temperature_K": null, "mean_field_temperature_K": null, "curie_weiss_temperature_K": -2460, "model_keeps_the_order": true, "magnon_bandwidth_meV": 777, "spin_wave_stiffness_meV_Å2": 3810, "exchange_stiffness_pJ_per_m": 27, "mean_spins_with_what_they_induce_μB": {"V1": 1.3, "V2": 0.71, "Mn": 2.13}, "chief_couplings": [{"pair": "V1–Mn", "distance_Å": 2.56, "neighbours": 4, "spins": "opposed", "J_meV": -102.5}, {"pair": "V1–Mn", "distance_Å": 4.94, "neighbours": 8, "spins": "opposed", "J_meV": -6.2}, {"pair": "V1–V1", "distance_Å": 2.89, "neighbours": 1, "spins": "parallel", "J_meV": -28.5}, {"pair": "V1–V1", "distance_Å": 2.99, "neighbours": 4, "spins": "parallel", "J_meV": -3.0}, {"pair": "V2–V2", "distance_Å": 2.99, "neighbours": 4, "spins": "parallel", "J_meV": 14.1}, {"pair": "V2–V2", "distance_Å": 3.01, "neighbours": 1, "spins": "parallel", "J_meV": 14.1}, {"pair": "Mn–Mn", "distance_Å": 2.99, "neighbours": 4, "spins": "parallel", "J_meV": -17.1}, {"pair": "Mn–Mn", "distance_Å": 4.23, "neighbours": 4, "spins": "parallel", "J_meV": -19.9}, {"pair": "V1–V2", "distance_Å": 3.03, "neighbours": 1, "spins": "parallel", "J_meV": 11.6}, {"pair": "V1–V2", "distance_Å": 5.2, "neighbours": 4, "spins": "parallel", "J_meV": 8.4}]}, "ground_state": {"method": "r²SCAN", "program": "dft", "energy_above_hull_meV_per_atom": 53, "magnetic_order": "ferrimagnetic"}, "notes_on_the_results": {"notes": ["In this calculation it is a metal. The moments on Ru1 (0.15 μB) and Ru2 (0.20 μB) count as induced, and not as spins. Induced moments are by Hirshfeld's partitioning.", "All of one atom's couplings add up to: V1 +441, V2 +130, Mn +756 meV. In such a sum each counts as positive where it favours this order. The model fades them out between 12 and 24 Å, and each sum is of the faded ones, though the chief couplings are given whole. In the model, parallel spins lie 363 meV per spin above this order, with the structure held.", "In the model this order is stable against every small turn, so no spiral, canting or other order lies lower.", "In a classical Monte Carlo (UppASD) it orders at 1240 K, against 2110 K in mean field. Near its ordering temperature its more weakly coupled spins have lost most of their order, which loosens the ties among the rest. So that temperature is from a second Monte Carlo, on a larger sample that is shaped for the stiffness left there. It is only an estimate, and may be the temperature at which the order spreads across one of that sample's layers. Pairs with the small moments of V2 carry 27% of the couplings. Such moments change their size as they turn, which the model leaves out, so the temperatures are rough. In a ferrimagnet the Curie–Weiss temperature describes only the susceptibility far above the transition, and says little about the transition itself. But the spins that order there have next to no net moment, which lies on others that would order lower, so that is no Curie temperature.", "The magnons are from linear spin-wave theory without anisotropy. Their stiffness is the geometric mean of three principal values that run from 2900 to 4400 meV Å². The higher magnons would be broadened by the electrons' spin flips.", "The response is on a k-mesh of 972 points, with a smearing of 0.1 eV.", "A metal's distant couplings converge slowly. In our test on 142 metals of up to 16 atoms, by the force theorem, a k-mesh 1.5 times as fine, with the couplings faded out by 36 Å, changed the mean-field temperature by a median 1%. It changed those stiffnesses and magnon speeds that we would give as values by a median 3%, and one in ten by over 14%, and it reversed the order's stability against small turns in 9 of the metals."]}, "run_times": {"this_property": ["r²SCAN single point (8 atoms, 243 k-points, spin-polarised, light settings): 11 s on 4 vCPUs (AMD EPYC).", "r²SCAN single point with exchange couplings (8 atoms, 972 k-points, spin-polarised): 5.9 min on 8 vCPUs (Intel Xeon).", "UppASD, classical Heisenberg Monte Carlo temperature scan with the model's ground state and spin waves (5 spins and 6,636 couplings per cell, supercells of some thousands of spins): 13 min on 4 vCPUs (AMD EPYC).", "UppASD, classical Heisenberg Monte Carlo temperature scan on a larger sample (a supercell of some tens of thousands of spins): 31 min on 16 vCPUs (Intel Xeon).", "Together these used 9.9 vCPU-hours."]}}